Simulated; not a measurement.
{"formula": "BaGa4Al3", "space_group": "P4/mmm", "property": "optical response and colour of a metal", "method": {"name": "r²SCAN", "program": "dft", "known_error": "In our tests on 21 metals, its reflectance near 633 nm missed the measured one by 4 percentage points in the median, but by 19 to 28 in copper, TiN and AuAl₂, and in an earlier test by 38 in VN."}, "notes": ["The spectrum is that of independent particles, without local fields or spin–orbit coupling. The free electrons' damping isn't calculated, but taken as 0.1 eV. The transitions between bands are smeared by 0.1 eV, and their lifetimes, which would smooth peaks and dips, are left out.", "A reflectance is a flat surface's at normal incidence, and the colour is that of its mirror reflection in daylight. They and ε are means over polarisations. The film is free-standing and has that mean ε, and the sunlight is AM1.5G. The sphere is far smaller than the wavelength, and a value for a range is a mean over photon energy. The dip is the lowest clear local minimum from 390 to 750 nm, and its place is only rough.", "The lowest plasmon is taken as the first energy at which ε₁ rises through zero with an ε₂ under 2, or under 5 if that zero is sharp. The strongest peak of energy loss can lie far higher. Over 8 eV ε₁ often grazes zero, so the plasmon can be many eV wide, and another zero could have counted. Its energy hasn't been tested against measurement."], "structure": {"cell": {"a": 4.712, "c": 7.77}, "sites": [["Ba", "1a", 0, 0, 0], ["Ga", "4i", 0, 0.5, 0.3315], ["Al", "1b", 0, 0, 0.5], ["Al", "2h", 0.5, 0.5, 0.1719]], "relaxed_in": "r²SCAN", "starting_structure": "a calculated one from the Alexandria database"}, "values": {"unscreened_plasma_energy_of_free_electrons_eV": 5.66, "least_unscreened_plasma_energy_over_polarisations_eV": 2.52, "polarisation_of_plasmon_and_onset": "across c", "lowest_plasmon_eV": 12.51, "interband_onset_eV": null, "reflectance_percent": {"450 nm": 66, "550 nm": 66, "633 nm": 65, "650 nm": 64}, "permittivity_at_633_nm": {"ε1": -4.0, "ε2": 27}, "dip_in_reflectance": {"wavelength_nm": 650, "reflectance_percent": 64}, "interband_ε2": {"0.5 eV": 90, "0.75 eV": 57, "1 eV": 34, "1.25 eV": 28, "1.5 eV": 24, "2 eV": 27, "3 eV": 18, "5 eV": 4.6}, "plasmonic_quality_−ε1/ε2_at_633_nm": 0.15, "colour_CIELAB": {"L*": 85, "a*": -1, "b*": 0, "C*": 1}, "sunlight_absorbed_by_an_opaque_piece_percent": 31, "daylight_through_a_10_nm_film_percent": 16, "width_of_hyperbolic_range_eV": 0.0, "absorption_of_a_small_sphere_in_water_um2_per_um3": {"400 to 700 nm": 10, "700 to 1350 nm": 3.1}, "mean_interband_ε2_from_800_to_2500_nm": 44}, "ground_state": {"method": "r²SCAN", "program": "dft", "energy_above_hull_meV_per_atom": 68, "magnetic_order": "none"}, "notes_on_the_results": {"notes": ["The free electrons' plasma energy is 5.66 eV (6.7 across c and 2.5 along c). The plasmon is given for light polarised across c, where the crystal conducts best. With the transitions between bands, the lowest plasmon lies at 12.51 eV, where that polarisation's ε₁ rises through zero and ε₂, with the free electrons' part, is 0.23.", "Up to 8 eV, the mean ε₂ of the transitions between bands has a local peak of 92 at 0.5 eV. For light polarised across c, the ε₂ of the transitions between bands is already over 1 at 0.3 eV, the lowest energy that is looked at, so no onset is given. A clear window, in which it stays under 1 just above the plasmon, is looked for only where the plasmon lies under 5 eV.", "At 633 nm, by axis, ε is −14 + 26i across c and 15 + 31i along c. Depending on the polarisation, it reflects 69% across c and 56% along c, a contrast of 12 points by the unrounded values.", "The absorption of a small sphere of it in water has no strong, clear peak between 0.5 and 5 eV, but rises to 79 μm² per μm³ by 5 eV. The sphere's plasmon needs ε₁ near −3.5 and a small ε₂.", "From 0.41 eV to 2.47 eV, ε₁ is negative for one polarisation and positive for another. But to count as hyperbolic it has to be larger in size than ε₂ in both, and no such range is 0.05 eV wide. Within that stretch it comes nearest at 1.12 eV, where ε is −43 + 36i across c and 22 + 24i along c."]}, "run_times": {"this_property": ["r²SCAN single point with independent-particle optics (8 atoms, 384 k-points, 192-point k-mesh for the optics, 92 bands, k·p interpolation between the k-points): 47 s on 4 vCPUs (AMD EPYC)."]}}